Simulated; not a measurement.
{"formula": "Ba3TiNb4O15", "space_group": "P4bm", "property": "band gap", "method": {"name": "HSE06, without phonons or spin–orbit coupling, but for the values that name the coupling", "program": "dft", "known_error": "In our tests on 25 oxides of early transition metals to which it gave 2 to 4 eV, HSE06 missed the measured gap, mostly an edge of absorption, by 0.4 eV on average, and was usually too wide."}, "structure": {"cell": {"a": 12.54, "c": 4.039}, "sites": [["Ba", "2a", 0, 0, 0], ["Ba", "4c", 0.1658, 0.6658, 0.0081], ["Ti", "2b", 0.5, 0, 0.5397], ["Nb", "8d", 0.0737, 0.217, 0.5176], ["O", "2b", 0.5, 0, 0.9691], ["O", "4c", 0.2803, 0.7803, 0.4802], ["O", "8d", 0.0057, 0.6553, 0.4801], ["O", "8d", 0.0667, 0.8589, 0.4799], ["O", "8d", 0.0787, 0.2076, 0.9796]], "relaxed_in": "r²SCAN", "starting_structure": "a calculated one from the Alexandria database"}, "values": {"band_gap_eV": 3.83, "gap_type": "indirect", "valence_top_at": "R", "conduction_bottom_at": "X", "least_direct_gap_eV": 4.21, "least_direct_gap_at": "Z", "band_gap_with_spin_orbit_eV": 3.83}, "ground_state": {"method": "r²SCAN", "program": "dft", "energy_above_hull_meV_per_atom": 12, "band_gap_eV": 2.87, "magnetic_order": "none"}, "notes_on_the_results": {"notes": ["Spin–orbit coupling doesn't change the gap in r²SCAN on this structure, and so is taken not to change HSE06's."]}, "run_times": {"this_property": ["HSE06 single point with band energies (46 atoms, 20 k-points, bands at 5 k-points): 60 s on 32 vCPUs (AMD EPYC).", "r²SCAN+SOC single point with band energies (46 atoms, 16 k-points, with a search for the band edges over many further k-points): 5.7 min on 16 vCPUs (AMD EPYC).", "Together these used 2.0 vCPU-hours.", "Of these, the runs added for a study of the band edges with spin–orbit coupling (methods run: r²SCAN+SOC) used 91 vCPU-minutes.", "A calculation may also rest on runs that weren't added for it."]}}